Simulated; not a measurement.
{"formula": "Na2W4O13", "space_group": "P-1", "property": "electric field gradients and quadrupole couplings", "method": {"name": "r²SCAN", "program": "dft", "known_error": "In our tests on 74 crystals, 83 quadrupole couplings of various elements lay typically 10% from the measured ones, and within 25% four times in five, though small ones can be far off."}, "notes": ["The gradients are for atoms at rest. Vzz is the tensor's principal value of largest size. A coupling is the size of eQVzz/h, for the isotope's tabulated quadrupole moment Q (Stone, IAEA, INDC(NDS)-0833, 2021). A site's number counts its element's sites in the structure's order.", "Spin–orbit coupling is left out, which can move the gradients at and beside W. In our tests it moved some heavy elements' by next to nothing, and Bi's in Bi₂Se₃ by over half.", "We haven't compared a gradient at W1 and W2 with measurement, so the known error doesn't cover it.", "The remaining notes are on the crystal's structure and ground state.", "The gap in r²SCAN is typically 20 to 30% too narrow, by our tests."], "caution": "Some of these results are doubtful; see the notes after them.", "structure": {"cell": {"a": 3.865, "b": 8.297, "c": 8.421, "alpha": 95.21, "beta": 103.02, "gamma": 90.48}, "sites": [["Na", "2i", 0.291, 0.8121, 0.5763], ["W", "2i", 0.0313, 0.8664, 0.174], ["W", "2i", 0.1529, 0.4744, 0.196], ["O", "1a", 0, 0, 0], ["O", "2i", 0.0018, 0.6549, 0.0037], ["O", "2i", 0.1527, 0.6869, 0.3077], ["O", "2i", 0.1597, 0.0071, 0.3452], ["O", "2i", 0.1812, 0.3439, 0.3481], ["O", "2i", 0.392, 0.5128, 0.8135], ["O", "2i", 0.4361, 0.1443, 0.8427]], "relaxed_in": "r²SCAN", "starting_structure": "a calculated one from the Open Quantum Materials Database"}, "values": {"sites": {"Na": {"Vzz_1e21_V_per_m2": 0.61, "asymmetry": 0.85, "Vzz_axis": "at 46° to its shortest bond (to O)", "isotope": "23Na", "quadrupole_coupling_size_MHz": 1.53, "highest_NQR_line_MHz": 0.854}, "W1": {"Vzz_1e21_V_per_m2": 11.6, "asymmetry": 0.89}, "W2": {"Vzz_1e21_V_per_m2": 17.1, "asymmetry": 0.37}, "O1": {"Vzz_1e21_V_per_m2": 5.73, "asymmetry": 0.38, "isotope": "17O", "quadrupole_coupling_size_MHz": 3.54, "highest_NQR_line_MHz": 1.04}, "O2": {"Vzz_1e21_V_per_m2": 5.24, "asymmetry": 0.67, "isotope": "17O", "quadrupole_coupling_size_MHz": 3.25, "highest_NQR_line_MHz": 0.907}, "O3": {"Vzz_1e21_V_per_m2": 3.89, "asymmetry": 0.64, "isotope": "17O", "quadrupole_coupling_size_MHz": 2.41, "highest_NQR_line_MHz": 0.676}, "O4": {"Vzz_1e21_V_per_m2": 2.4, "asymmetry": 0.87, "isotope": "17O", "quadrupole_coupling_size_MHz": 1.49, "highest_NQR_line_MHz": 0.402}, "O5": {"Vzz_1e21_V_per_m2": 2.2, "asymmetry": 0.64, "isotope": "17O", "quadrupole_coupling_size_MHz": 1.36, "highest_NQR_line_MHz": 0.382}, "O6": {"Vzz_1e21_V_per_m2": 2.83, "asymmetry": 0.8, "isotope": "17O", "quadrupole_coupling_size_MHz": 1.75, "highest_NQR_line_MHz": 0.479}, "O7": {"Vzz_1e21_V_per_m2": 2.97, "asymmetry": 0.97, "isotope": "17O", "quadrupole_coupling_size_MHz": 1.84, "highest_NQR_line_MHz": 0.489}}}, "ground_state": {"method": "r²SCAN", "program": "dft", "energy_above_hull_meV_per_atom": 0, "magnetic_order": "none"}, "notes_on_the_results": {"notes": ["Where the asymmetry is near 1, Vzz's sign and axis say little."]}, "run_times": {"this_property": ["r²SCAN single point with electric field gradients (19 atoms, 160 k-points): 14 s on 16 vCPUs (Intel Xeon)."]}}